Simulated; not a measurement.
{"formula": "MgZrRhPt", "space_group": "F-43m", "property": "optical response and colour of a metal", "method": {"name": "r²SCAN", "program": "dft", "known_error": "In our tests on 21 metals, its reflectance near 633 nm missed the measured one by 4 percentage points in the median, but by 19 to 28 in copper, TiN and AuAl₂, and in an earlier test by 38 in VN."}, "notes": ["The spectrum is that of independent particles, without local fields or spin–orbit coupling. The free electrons' damping isn't calculated, but taken as 0.1 eV. The transitions between bands are smeared by 0.1 eV, and their lifetimes, which would smooth peaks and dips, are left out.", "A reflectance is a flat surface's at normal incidence, and the colour is that of its mirror reflection in daylight. They and ε are means over polarisations. The film is free-standing and has that mean ε, and the sunlight is AM1.5G. The sphere is far smaller than the wavelength, and a value for a range is a mean over photon energy. The dip is the lowest clear local minimum from 390 to 750 nm, and its place is only rough.", "The lowest plasmon is taken as the first energy at which ε₁ rises through zero with an ε₂ under 2, or under 5 if that zero is sharp. The strongest peak of energy loss can lie far higher. Over 8 eV ε₁ often grazes zero, so the plasmon can be many eV wide, and another zero could have counted. Its energy hasn't been tested against measurement."], "structure": {"cell": {"a": 6.443}, "sites": [["Mg", "4a", 0, 0, 0], ["Zr", "4b", 0.5, 0.5, 0.5], ["Rh", "4c", 0.25, 0.25, 0.25], ["Pt", "4d", 0.75, 0.75, 0.75]], "relaxed_in": "r²SCAN", "starting_structure": "a calculated one from the Alexandria database"}, "values": {"unscreened_plasma_energy_of_free_electrons_eV": 5.76, "lowest_plasmon_eV": 12.42, "interband_onset_eV": null, "reflectance_percent": {"450 nm": 41, "550 nm": 39, "633 nm": 39, "650 nm": 40}, "permittivity_at_633_nm": {"ε1": 1.0, "ε2": 9.2}, "dip_in_reflectance": {"wavelength_nm": 620, "reflectance_percent": 38}, "interband_ε2": {"0.5 eV": 35, "0.75 eV": 41, "1 eV": 20, "1.25 eV": 12, "1.5 eV": 9.8, "2 eV": 9.1, "3 eV": 12, "5 eV": 11}, "colour_CIELAB": {"L*": 69, "a*": 0, "b*": -1, "C*": 1}, "sunlight_absorbed_by_an_opaque_piece_percent": 41, "daylight_through_a_10_nm_film_percent": 39, "absorption_of_a_small_sphere_in_water_um2_per_um3": {"400 to 700 nm": 17, "700 to 1350 nm": 8.2}, "mean_interband_ε2_from_800_to_2500_nm": 23}, "ground_state": {"method": "r²SCAN", "program": "dft", "energy_above_hull_meV_per_atom": 37, "magnetic_order": "none"}, "notes_on_the_results": {"notes": ["The mean ε₁ first rises through zero at 1.91 eV, but with an ε₂ of 8.8 that is too damped to count as a plasmon. The lowest zero that is sharp, or has little loss, is the plasmon at 12.42 eV.", "Up to 8 eV, the mean ε₂ of the transitions between bands has local peaks of 15 at 3.4 eV and 13 at 4.6 eV. It is already over 1 at 0.3 eV, the lowest energy that is looked at, so no onset is given. A clear window, in which it stays under 1 just above the plasmon, is looked for only where the plasmon lies under 5 eV.", "Between 0.5 and 5 eV, a small sphere of it in water absorbs with its most prominent peak at 1.81 eV, where its cross-section for each volume is 22 μm² per μm³ and ε is −2.3 + 8.6i. By 5 eV that cross-section has risen further, to 48. The sphere's plasmon needs ε₁ near −3.5 and a small ε₂."]}, "run_times": {"this_property": ["r²SCAN single point with independent-particle optics (4 atoms, 1,024 k-points, 66 bands, k·p interpolation between the k-points): 32 s on 4 vCPUs (AMD EPYC)."]}}